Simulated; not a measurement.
{"formula": "YRu2Sb2", "space_group": "I4/mmm", "property": "Mössbauer parameters", "of": {"nucleus": "99Ru"}, "method": {"name": "r²SCAN", "program": "dft", "known_error": "In our tests its isomer shifts missed 11 measured ones by 0.06 mm/s on average, of a range of 1.9."}, "notes": ["The parameters are for atoms at rest. Velocities are for the γ ray of 89.4 keV. The coupling is eQVzz, for the excited level's tabulated quadrupole moment Q of +231 mb (Stone, IAEA, INDC(NDS)-0833, 2021).", "The isomer shift is against Ru metal, from the density at the nucleus by a straight line that is fitted to the measured shifts of 11 sites. Four of those are complex ions, which we calculated in salts of our own choice. We haven't compared this nucleus's calculated couplings with measured ones.", "Spin–orbit coupling is left out, which can move the gradients at and beside Sb. In our tests it moved some heavy elements' by next to nothing, and Bi's in Bi₂Se₃ by over half."], "structure": {"cell": {"a": 4.389, "c": 10.887}, "sites": [["Y", "2a", 0, 0, 0], ["Ru", "4d", 0, 0.5, 0.25], ["Sb", "4e", 0, 0, 0.3702]], "relaxed_in": "r²SCAN", "starting_structure": "a guess, made by putting other elements into a known structure and scaling its cell"}, "values": {"sites": {"Ru": {"isomer_shift_mm_per_s": -0.68, "quadrupole_coupling_mm_per_s": -0.09, "Vzz_1e21_V_per_m2": -1.18, "asymmetry": 0, "Vzz_axis": "along c"}}}, "ground_state": {"method": "r²SCAN", "program": "dft", "energy_above_hull_meV_per_atom": 180, "magnetic_order": "none"}, "notes_on_the_results": {"notes": ["By Löwdin's projections, Ru's d orbitals hold 7.69 electrons, and dxy + dx²−y² − (dxz + dyz)/2 − dz² is −0.16, with z along the axis of Vzz. These counts move charge from anions to cations, so they compare only between sites with like neighbours, and to about 0.03 electron. A positive imbalance makes Vzz more positive, but uneven p orbitals, which aren't counted, often outweigh it."]}, "run_times": {"this_property": ["r²SCAN single point with electric field gradients, 2 runs (5 atoms): 16 s (1,944 k-points) and 32 s (4,000 k-points) on 4 vCPUs (AMD EPYC).", "r²SCAN single point (5 atoms, 864 k-points): 14 s on 4 vCPUs (AMD EPYC).", "Together these used 4.1 vCPU-minutes."]}}